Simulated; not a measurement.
{"formula": "Li5NbO5", "space_group": "C2/m", "property": "relaxed structure and formation energy", "method": {"name": "r²SCAN", "program": "dft", "known_error": "On oxides and halides in our tests, it missed measured formation enthalpies by 0.07 eV per atom and volumes by 1% on average. Its competing phases and elements may have used any of our builds. Put on one zero, their energies agreed within 0.13 meV per atom in nine of ten, but about one magnetic run in fifty ended in another state."}, "notes": ["A learned potential took the relaxation's first steps, and DFT finished it. No distortion of lower symmetry was looked for, except any that an order of spins or orbitals brings, so the crystal may be unstable against one.", "The hull is built from a list of measured and predicted phases of these elements, in the same method. Most of those were relaxed by a learned potential and then loosely by DFT, which in a few left the potential's cell as it was.", "In our tests the cohesive energies of 22 transition metals missed by 0.4 eV per atom on average, and a compound carries its elements' errors in proportion.", "A label such as Li1 counts that element's sites, in the structure's order.", "The formation energy is relative to bcc Li, bcc Nb and O₂ molecules.", "The relaxed crystal is itself among the listed phases, one from the Materials Project.", "In a wide-gap oxide of Ti, V, Nb, Ta, Mo or W, the gap in r²SCAN is typically 0 to 15% below the measured edge of absorption, by our tests."], "caution": "Some of these results are doubtful; see the notes after them.", "values": {"formation_energy_eV_per_atom": -2.453, "energy_above_hull_meV_per_atom": 10, "cohesive_energy_eV_per_atom": 5.05, "band_gap_eV": 3.59, "gap_is_direct": false, "least_direct_gap_eV": 3.69, "density_g_per_cm3": 3.24, "volume_Å3_per_atom": 9.66, "magnetic_order": "none", "dimensions_of_bonding": 3, "is_polar": false, "nearest_neighbours_Å": {"Li–O": 1.93, "Nb–O": 1.98}, "neighbours": {"Li1": "4 O (2 at 1.96 and 2 at 2.11 Å) [LiO₄ square, angles 86 to 94°]", "Li2": "5 O (4 at 1.93 to 2.07 and 1 at 2.36 Å) [LiO₅ square pyramid]", "Li3": "5 O (1 at 1.98, 3 at 2.05 and 1 at 2.24 Å) [LiO₅ square pyramid]", "Nb": "6 O (4 at 1.98 and 2 at 2.01 Å) [NbO₆ octahedron]", "O1": "2 Nb at 2.01 Å (180° apart) and 4 Li (2 at 2.24 and 2 at 2.36 Å)", "O2": "5 Li at 1.93 to 2.05 Å and 1 Nb at 1.98 Å", "O3": "5 Li at 1.95 to 2.11 Å and 1 Nb at 1.98 Å"}, "shortest_distances_of_other_pairs_Å": {"Li–Li": 2.59, "Li–Nb": 2.84}, "lowest_mixture_of_other_formulas": [{"formula": "Li8Nb2O9", "space_group": "P-1", "share_of_atoms": 0.864, "formation_energy_eV_per_atom": -2.539, "structure_is_from": "the Materials Project"}, {"formula": "Li2O", "space_group": "Fm-3m", "share_of_atoms": 0.136, "formation_energy_eV_per_atom": -1.982, "structure_is_from": "the Materials Project"}], "energy_above_that_mixture_meV_per_atom": 10}, "structure": {"cell": {"a": 9.673, "b": 4.01, "c": 5.788, "beta": 108.77}, "sites": [["Li", "2a", 0, 0, 0], ["Li", "4i", 0.2875, 0, 0.1555], ["Li", "4i", 0.3091, 0, 0.6384], ["Nb", "2c", 0, 0, 0.5], ["O", "2d", 0, 0.5, 0.5], ["O", "4i", 0.1462, 0, 0.3263], ["O", "4i", 0.1576, 0, 0.8179]], "relaxed_in": "r²SCAN", "before_relaxation": {"source": "a calculated one from the Materials Project", "space_group": "C2/m", "cell": {"a": 9.864, "b": 4.065, "c": 5.885, "beta": 108.89}, "sites": [["Li", "2a", 0, 0, 0], ["Li", "4i", 0.287, 0, 0.1563], ["Li", "4i", 0.3077, 0, 0.6402], ["Nb", "2c", 0, 0, 0.5], ["O", "2d", 0, 0.5, 0.5], ["O", "4i", 0.145, 0, 0.3253], ["O", "4i", 0.1579, 0, 0.8175]]}}, "notes_on_the_results": {"notes": ["Through its 4 O, Li1 shares edges with 2 Li and 2 Nb, and corners with 12 Li (Li–O–Li 99 to 179°). Through its 5 O, Li2 shares edges with 6 Li and 2 Nb, and corners with 7 Li (Li–O–Li 100 to 180°) and 2 Nb. Through its 5 O, Li3 shares edges with 5 Li and 3 Nb, and corners with 9 Li (Li–O–Li 99 to 180°). Through its 6 O, Nb shares edges with 12 Li, and corners with 4 Li and 2 Nb (Nb–O–Nb 180°).", "Learned potentials relaxed some other structures of this formula and put them higher, and DFT didn't calculate them, so one may still be lower. The nearest is in space group C2/c, and is estimated to lie about 20 meV per atom higher.", "No moments survive from a start with parallel spins.", "The band gap is indirect, from a point near k = (0, 0.56, 0) to Γ. The least direct gap lies at Γ. Here k is in the reciprocal axes of the conventional cell."]}, "run_times": {"relaxation_and_ground_state": ["r²SCAN single point, 2 runs (11 atoms): 9 s (100 k-points, spin-polarised) and 12 s (392 k-points) on 4 vCPUs (AMD EPYC).", "r²SCAN relaxation (11 atoms, 100 k-points, 5 steps): 8 s on 4 vCPUs (AMD EPYC).", "r²SCAN single point with band energies, 2 runs (11 atoms, 100 k-points): 8 s (bands at 35 k-points) and 12 s (bands at 155 k-points) on 4 vCPUs (AMD EPYC).", "Together these used 3.3 vCPU-minutes."]}}